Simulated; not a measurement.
{"formula": "TlNp2F8", "space_group": "C2/m", "property": "Mössbauer parameters", "of": {"nucleus": "237Np"}, "method": {"name": "r²SCAN", "program": "dft", "known_error": "In our tests its isomer shifts missed 6 measured ones by 6 mm/s on average, of a range of 92."}, "notes": ["The parameters are for atoms at rest. They are calculated with harder PAW data than usual. Velocities are for the γ ray of 59.54 keV. They are calculated without the U, on the structure and in the magnetic order that r²SCAN+U gave. The coupling is eQVzz, for the ground level's tabulated quadrupole moment Q of +3886 mb (Stone, IAEA, INDC(NDS)-0833, 2021).", "The isomer shift is against NpAl₂, from the density at the nucleus by a straight line that is fitted to the measured shifts of 6 sites. So few sites, of which only one is in a metal, make the known error itself unsure. The one of Np(VI) was missed by 16 mm/s when it was left out of the fit. We haven't compared this nucleus's calculated couplings with measured ones.", "Spin–orbit coupling is left out, which can move the gradients at and beside Tl and Np. In our tests it moved some heavy elements' by next to nothing, and Bi's in Bi₂Se₃ by over half.", "The gradients are those of the magnetic state, whose order, uneven filling of the orbitals or slight distortion can give a site a gradient or an asymmetry that the structure's symmetry forbids.", "The remaining notes are on the crystal's structure and ground state.", "The ground state's moments on neptunium are the spins alone, without the orbital moments that spin–orbit coupling brings. The real moments on neptunium, and their order, may be quite different, or they may vanish.", "r²SCAN+U can choose the wrong magnetic order, or give one to a crystal that really has none."], "caution": "The crystal's structure or ground state is in some doubt; see the notes after the results.", "structure": {"cell": {"a": 7.199, "b": 11.028, "c": 4.465, "beta": 99.32}, "sites": [["Tl", "2a", 0, 0, 0], ["Np", "4h", 0, 0.3235, 0.5], ["F", "4g", 0, 0.2643, 0], ["F", "4i", 0.4, 0, 0.2345], ["F", "8j", 0.1912, 0.1465, 0.5722]], "relaxed_in": "r²SCAN+U (U = 1 eV on Np)", "starting_structure": "a calculated one from the Alexandria database"}, "values": {"sites": {"Np": {"isomer_shift_mm_per_s": 15, "quadrupole_coupling_mm_per_s": null}}}, "ground_state": {"method": "r²SCAN+U", "program": "dft", "energy_above_hull_meV_per_atom": 30, "magnetic_order": "antiferromagnetic", "kind_of_order_is_decided_in_this_method": false}, "notes_on_the_results": {"notes": ["At Np the calculation gives a quadrupole coupling eQVzz of +39.23 mm/s, from Vzz = +20.0 at 44° to its shortest bond (to F) and η = 0.27, with Vzz in 10²¹ V/m².", "No quadrupole coupling is given as a value, since the f shell may be partly filled, and this calculation can't be relied on for which of its orbitals are filled.", "No hyperfine field is given, since at Np it usually comes mostly from the 5f electrons' orbital moment, which needs spin–orbit coupling.", "The remaining notes are on the crystal's structure and ground state.", "The magnetic order is undecided, since the lowest states are too close to rank with confidence.", "An order of the f orbitals strains the crystal by up to 0.9% and shifts atoms by up to 0.07 Å, which is averaged out in the structure that is given.", "The electrons with a U may settle in several states, and this is the lowest that a search found in this cell.", "The ground state's Fermi level lies less than 0.1 eV above a gap of about 1.0 eV, with 2 electrons between them for every 22 atoms, and about 0.1 eV below a gap of about 1.6 eV, with 2 holes between them for every 22 atoms.", "The crystal comes out as a metal with its U, which suits insulators: a U favours moments, and an order of charges or orbitals that would open a gap can be missed."]}, "run_times": {"this_property": ["r²SCAN single point, 2 runs (22 atoms, spin-polarised): 42 s (30 k-points) and 3.5 min (264 k-points) on 16 vCPUs.", "r²SCAN single point with electric field gradients (22 atoms, 560 k-points, spin-polarised, 800 eV cutoff): 54 min on 32 vCPUs (Intel Xeon).", "r²SCAN single point with electric field gradients (22 atoms, 264 k-points, spin-polarised, 800 eV cutoff): 22 min on 16 vCPUs (AMD EPYC).", "Together these used 36 vCPU-hours."]}}